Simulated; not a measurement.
{"formula": "BaLaSe2", "space_group": "P6_3/mmc", "property": "band gap", "method": {"name": "HSE06, without phonons or spin–orbit coupling", "program": "dft", "known_error": "In our tests HSE06 closed several narrow gaps, of up to 0.3 eV, and an optical one of 0.75 eV. A zero can also be false where the real crystal has a lower symmetry."}, "notes": ["The calculation keeps the crystal's symmetry, so it could miss a gap that needs orbitals or charges to order, or atoms to pair."], "caution": "The crystal's structure or ground state is in some doubt; see the notes after the results.", "structure": {"cell": {"a": 4.387, "c": 15.082}, "sites": [["Ba", "2c", "1/3", "2/3", 0.25], ["La", "2a", 0, 0, 0], ["Se", "4f", "1/3", "2/3", 0.6134]], "relaxed_in": "r²SCAN+rVV10", "starting_structure": "a calculated one from the Alexandria database"}, "values": {"band_gap_eV": 0.0}, "ground_state": {"method": "r²SCAN+rVV10", "program": "dft", "energy_above_hull_meV_per_atom": 50, "band_gap_eV": 0.0, "magnetic_order": "none"}, "notes_on_the_results": {"notes": ["The remaining notes are on the crystal's structure and ground state.", "Another structure of this formula, one from Alexandria in space group R-3m, lies 22 meV per atom below the crystal."]}, "run_times": {"this_property": ["HSE06 single point with band energies (8 atoms, 72 k-points, bands at 3 k-points): 17 s on 16 vCPUs (AMD EPYC)."]}}